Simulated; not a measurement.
{"formula": "Ca8Pt2Ga", "space_group": "C2/m", "property": "Bader charges", "method": {"name": "r²SCAN, with Bader's analysis of the density", "program": "our DFT code", "known_error": "In our tests on over 100 crystals, our DFT code's and VASP's mean charges of an element differed by 0.01 e in the median, and by about 0.3 e at most, in perchlorates, where our DFT code's match a calculation with all the electrons."}, "notes": ["Sites are numbered by element in the order of the structure's list, and are given only where an element's atoms differ by 0.05 e or more.", "A Bader charge is not an oxidation state: in a salt it's usually smaller, and in an alloy it also counts how the atoms share the space.", "Our own script averages the atoms' charges, and gives any maximum of the density on a bond between two like atoms of a non-metal or metalloid to those atoms.", "Electrons between the atoms, as in an electride, count as an atom's unless the density has a maximum there.", "The values leave out spin–orbit coupling."], "values": {"mean_charges_e": {"Ca": 1.17, "Pt": -3.29, "Ga": -2.81}, "charges_of_unlike_sites_e": {"Ca1": 1.22, "Ca2": 1.19, "Ca3": 1.14}, "mean_basin_volumes_Å3": {"Ca": 18.8, "Pt": 58.4, "Ga": 64.2}}, "structure": {"cell": {"a": 9.046, "b": 13.275, "c": 5.682, "beta": 103.89}, "sites": [["Ca", "4g", 0, 0.2395, 0], ["Ca", "4i", 0.3717, 0, 0.196], ["Ca", "8j", 0.1944, 0.1328, 0.5827], ["Pt", "4h", 0, 0.3155, 0.5], ["Ga", "2a", 0, 0, 0]], "relaxed_in": "r²SCAN", "starting_structure": "a calculated one from the Alexandria database"}, "ground_state": {"method": "r²SCAN", "program": "our DFT code", "energy_above_hull_meV_per_atom": 77, "magnetic_order": "none"}, "run_times": {"this_property": ["Our DFT code, r²SCAN single point with Bader charges (11 atoms, 288 k-points): 20 s on 16 vCPUs (AMD EPYC)."]}}